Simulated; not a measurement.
{"step": "SiClOH* → OH* + SiCl*", "face": "tetragonal WSi₂(112)", "about": "Part of a network of reactions for the thermal atomic layer deposition of WSi2 on itself. The slab was cut from the crystal at rev-vdW-DF2's lattice (a = 3.226, c = 7.858 Å), and is 8.4 Å thick, with its lowest 57% of atoms held and Si outermost. In rev-vdW-DF2 it had the lowest surface energy of 19 endings of 9 low-index faces that aren't polar, each in its smallest cell, at chemical potentials midway between those of the film's equilibria with its two neighbouring solids. In rev-vdW-DF2's tests of this slab with Cl, CO and an adatom, a finer k-mesh than the energies' moved an energy of adsorption by up to 0.005 eV (0.3%), a wider cell (where the site was the same) by 0.04 eV (2.4%), and more held layers by 0.09 eV (5.5%), where the percentages are of those energies' mean size. Its outer atoms shift off their symmetric places, in patterns that lie within 0.02 eV a cell of one another. The film is taken to be this form of the crystal, though it may grow in another, or be amorphous.", "method": "Plane-wave PAW DFT in our DFT code. rev-vdW-DF2 made the structures and vibrations, from starts that learned potentials proposed, and r²SCAN+rVV10, optB88-vdW and RPBE are single points on those structures. optB88-vdW is close kin to rev-vdW-DF2, so their agreement shows little, and RPBE has no dispersion, so it binds large fragments too weakly. A star marks what is adsorbed. Each fragment is alone in its cell on a clean face, where a film that grows is crowded and rough. Energies are electronic, with no zero-point energy unless they say so. The slab is W24Si60, with its lowest 48 atoms held, in a cell of 1.24 nm² by 25 Å, with a dipole correction. Its k-mesh is 2×2 shifted for structures and 3×3 for energies, which are extrapolated from a Gaussian smearing of 0.2 eV. Each energy had a search for lower electronic states. rev-vdW-DF2's also tested for a magnet, and the other methods have spin only where it found one. Wavenumbers are with the slab held still, so by the reduced mass the stretch of a bond to one of its atoms is too low, by up to about half where that atom is much the lighter. Reactants and products are each at their lowest found, and apart, from runs that aren't among those timed here. Atoms count as bonded within 1.22 times the sum of their covalent radii plus 0.1 Å, and hollows of different stacking aren't told apart.", "search": "The learned potential PET-MAD began 18 scans and 40 guesses with the bonds half made, and refined the lowest, which it also tried at 24 other places. Another learned potential climbed from 32 copies of the lowest tops. DFT tried 3 of the lowest paths, and a lower one may exist. Moves between sites and conformers are taken to be faster than the step. One calculator jumped between all these structures, which is the likely cause of any warning on its trajectory's energy.", "known_errors": ["Against 15 barriers of small molecules on Ru, Rh, Ir and NiAl, derived from measurements (three are those of functionals that match molecular beams, one of them RPBE), the mean absolute error was 0.41 eV (46% of the mean size) in rev-vdW-DF2, 0.50 (55%) in r²SCAN+rVV10, 0.35 (39%) in optB88-vdW and 0.16 (18%) in RPBE. On average rev-vdW-DF2 put the 7 from the gas 0.56 eV (77%) too low, the 5 splittings on the surface 0.29 eV (31%) too low and the 3 recombinations 0.28 eV (22%) too high. In rev-vdW-DF2, 29 differences between them of over 0.2 eV (0.87 on average) were 58% off, and 86% had the right sign. So rev-vdW-DF2 missed our pass mark (0.2 eV and 25%, with differences under 50% off and 85% right in sign). RPBE met it. Trends between faces are barely tested. No measured case had a halogen, a precursor or a large ligand, or was on Mo or a silicide.", "A random 162 steps were searched again on PET-MAD alone, about three times as hard and from another seed. In rev-vdW-DF2 its top was over 0.1 eV lower (about 14% of a typical barrier) in 24, and that much higher in 11. Only 10 of the lower ones were converged saddles that lead to the products, and those were at most 0.5 eV lower.", "As a test of the program alone, VASP made r²SCAN+rVV10 single points on the same structures for 1099 steps of smaller fragments without spin. Its barriers differed from our DFT code's by a mean 0.004 eV (0.6% of their mean size), and by at most 0.03."], "outcome": "The top is a saddle that was converged on DFT's forces, with a negative curvature along its mode. DFT relaxations from its two sides gave the structures before and after it. Those could stop at 0.05 eV/Å, so either may be a shelf and no true minimum.", "top_above_the_reactants_eV": {"rev-vdW-DF2": 0.4, "r²SCAN+rVV10": 0.46, "optB88-vdW": 0.43, "RPBE": 0.44, "range": "0.06 eV, 14% of their mean size (0.06 eV without RPBE)"}, "reaction_energy_eV": {"rev-vdW-DF2": -0.18, "r²SCAN+rVV10": -0.2, "optB88-vdW": -0.16, "RPBE": -0.27, "range": "0.11 eV, 54% of their mean size (0.04 eV without RPBE)", "signs": "agree"}, "rates": {"about": "By transition-state theory, at kT/h over the highest in free energy of the top and the two sides, with no tunnelling, diffusion or count of equivalent paths. Where two fragments meet, a constant is per site, and is to be multiplied by both coverages. The adsorbate's atoms vibrate harmonically on a rigid slab, with imaginary modes and those under 50 cm⁻¹ raised to that, which understates the entropy of what is loosely bound.", "°C": [200, 300, 400], "forward": {"rev-vdW-DF2_zero_point_change_to_the_top_eV": -0.02, "rev-vdW-DF2_prefactor_over_the_top_at_300_°C_per_s": "2.5e+12", "log10_rate_constant_per_s": {"rev-vdW-DF2": [8.3, 9.0, 9.5], "r²SCAN+rVV10": [7.7, 8.5, 9.1], "optB88-vdW": [8.0, 8.7, 9.3], "RPBE": [7.9, 8.7, 9.3], "range": [0.6, 0.5, 0.4], "range_without_RPBE": [0.6, 0.5, 0.4]}}, "backward": {"rev-vdW-DF2_zero_point_change_to_the_top_eV": -0.01, "rev-vdW-DF2_prefactor_over_the_top_at_300_°C_per_s": "2.7e+12", "log10_rate_constant_per_s": {"rev-vdW-DF2": [6.4, 7.4, 8.2], "r²SCAN+rVV10": [5.4, 6.6, 7.5], "optB88-vdW": [6.2, 7.3, 8.1], "RPBE": [5.0, 6.3, 7.2], "range": [1.4, 1.1, 1.0], "range_without_RPBE": [1.0, 0.8, 0.7]}}}, "in_rev-vdW-DF2": {"apart": {"SiClOH*": "Si to 1 Si and 1 W", "OH*": "O to 1 Si", "SiCl*": "Si to 2 Si and 1 W"}, "along_the_path": {"before": {"eV_against_the_top_on_the_structures_mesh": -0.33, "parting_O1–Si3_Å": 1.67, "bonded": "Si to 1 Si and 1 W"}, "top": {"eV_against_the_top_on_the_structures_mesh": 0.0, "parting_O1–Si3_Å": 1.77, "bonded": "O to 1 Si; Si to 3 Si and 1 W"}, "after": {"eV_against_the_top_on_the_structures_mesh": -0.76, "parting_O1–Si3_Å": 3.35, "bonded": "O to 1 Si; Si to 2 Si and 1 W"}}, "at_the_top": {"bonds_to_the_slab_Å": {"O1–Si(s)": [2.23], "Si3–Si(s)": [2.4, 2.85, 2.88], "Si3–W(s)": [2.48]}, "own_bonds_Å": {"O1–H2": 0.98, "O1–Si3": 1.77, "Si3–Cl4": 2.11}, "bader_charge_e": -0.29, "bader_charges_e": {"O1": -1.37, "H2": 0.57, "Si3": 1.26, "Cl4": -0.75}, "work_function_eV": {"clean": 4.63, "with_it": 4.36}, "d_band_centre_of_the_bonded_atoms_when_clean_eV": -0.31, "largest_move_of_a_slab_atom_Å": 0.41, "wavenumbers_cm-1": "116i 58 66 144 202 270 283 409 490 625 897 3589", "structure_Å": "O1 0.00 0.00 1.86; H2 -0.27 -0.13 2.79; Si3 0.33 1.62 1.24; Cl4 -0.83 2.71 2.64; Si(s) -0.94 -0.60 -0.07; W(s) 0.22 1.28 -1.21; Si(s) -0.60 3.64 -0.55; Si(s) 2.29 2.63 0.28"}}, "notes_on_the_results": {"doubts": ["The minimum just after the top lies 0.22 eV below the products apart, so the way back from there is that much higher."]}, "run_times": ["a search for a fragment's poses with the learned potential PET-MAD (88 atoms): 496 s on 16 vCPUs (AMD EPYC).", "a search for a step's saddles with the learned potential PET-MAD (88 atoms): 953 s on 16 vCPUs (AMD EPYC).", "rev-vdW-DF2 search for a saddle and its ends in our DFT code, with the learned potential PET-MAD choosing the steps, 2 runs (88 atoms): 330 to 625 s each on 16 vCPUs (AMD EPYC).", "rev-vdW-DF2 relaxation of a slab in our DFT code (84 atoms): 26 s on 16 vCPUs (AMD EPYC).", "rev-vdW-DF2 single point on a slab in our DFT code, with a search for lower electronic states, 3 runs (84 to 88 atoms): 16 to 207 s each on 16 vCPUs (AMD EPYC).", "r²SCAN+rVV10 single point on a slab in our DFT code, with a search for lower electronic states, 2 runs (84 to 88 atoms): 82 to 140 s each on 16 vCPUs (AMD EPYC).", "optB88-vdW single point on a slab in our DFT code, with a search for lower electronic states, 2 runs (84 to 88 atoms): 29 to 53 s each on 16 vCPUs (AMD EPYC).", "RPBE single point on a slab in our DFT code, with a search for lower electronic states, 2 runs (84 to 88 atoms): 19 to 41 s each on 16 vCPUs (AMD EPYC).", "searches for saddles and their ends with a learned potential, and not DFT (88 atoms): 34 s on one shared H100.", "rev-vdW-DF2 force constants of an adsorbate by finite differences in our DFT code (88 atoms): 398 s on 16 vCPUs (AMD EPYC)."]}